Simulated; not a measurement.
{"formula": "Ti5Si2Sb", "space_group": "I4/mcm", "property": "relaxed structure and formation energy", "method": {"name": "r²SCAN", "program": "dft", "known_error": "On alloys and other crystals with few anions or none in our tests, it missed measured formation enthalpies by 0.05 eV per atom and volumes by 1.5% on average. Its competing phases and elements may have used any of our builds. Put on one zero, their energies agreed within 0.13 meV per atom in nine of ten, but about one magnetic run in fifty ended in another state."}, "notes": ["A learned potential took the relaxation's first steps, and DFT finished it. No distortion of lower symmetry was looked for, except any that an order of spins or orbitals brings, so the crystal may be unstable against one.", "The values with spin–orbit coupling rest on a further run, with no atom moved. All the others leave it out.", "The hull is built from a list of measured and predicted phases of these elements, in the same method. Most of those were relaxed by a learned potential and then loosely by DFT, which in a few left the potential's cell as it was.", "In our tests the cohesive energies of 22 transition metals missed by 0.4 eV per atom on average, and a compound carries its elements' errors in proportion.", "The states at the Fermi level are averaged over about 0.1 eV.", "A label such as Ti1 counts that element's sites, in the structure's order.", "The formation energy is relative to ω-Ti (lower in r²SCAN than its usual form), diamond Si and rhombohedral Sb.", "Our list of phases has no other structure of this formula, so none was compared."], "values": {"formation_energy_eV_per_atom": -0.744, "energy_above_hull_meV_per_atom": 6, "cohesive_energy_eV_per_atom": 5.16, "band_gap_eV": 0.0, "states_at_fermi_level_per_eV_per_atom": 0.84, "unenhanced_sommerfeld_coefficient_mJ_per_K2_per_mol_of_atoms": 1.98, "density_g_per_cm3": 5.26, "volume_Å3_per_atom": 16.45, "magnetic_order": "none", "formation_energy_with_spin_orbit_eV_per_atom": -0.743, "band_gap_with_spin_orbit_eV": 0.0, "states_at_fermi_level_with_spin_orbit_per_eV_per_atom": 0.84, "dimensions_of_bonding": 3, "is_polar": false, "nearest_neighbours_Å": {"Si–Si": 2.45, "Ti–Si": 2.56, "Ti–Sb": 2.79}, "neighbours": {"Ti1": "4 Si at 2.59 Å, 8 Ti at 3.00 Å and 2 Sb at 3.02 Å", "Ti2": "3 Si (1 at 2.56 and 2 at 2.60 Å), 2 Sb at 2.79 Å and 11 Ti at 3.00 to 3.49 Å", "Si": "1 Si at 2.45 Å and 8 Ti (2 at 2.56, 2 at 2.59 and 4 at 2.60 Å)", "Sb": "10 Ti (8 at 2.79 and 2 at 3.02 Å)"}, "shortest_distances_of_other_pairs_Å": {"Si–Sb": 3.97}, "lowest_mixture_of_other_formulas": [{"formula": "Ti5Si3", "space_group": "P6_3/mcm", "share_of_atoms": 0.5, "formation_energy_eV_per_atom": -0.802, "structure_is_from": "the Materials Project"}, {"formula": "Ti5SiSb2", "space_group": "I4/mcm", "share_of_atoms": 0.5, "formation_energy_eV_per_atom": -0.698, "structure_is_from": "the Materials Project"}], "energy_above_that_mixture_meV_per_atom": 6}, "structure": {"cell": {"a": 6.607, "c": 12.061}, "sites": [["Ti", "4c", 0, 0, 0], ["Ti", "16l", 0.1642, 0.6642, 0.1417], ["Si", "8h", 0.3686, 0.8686, 0], ["Sb", "4a", 0, 0, 0.25]], "relaxed_in": "r²SCAN", "before_relaxation": {"source": "a calculated one from the Alexandria database", "space_group": "I4/mcm", "cell": {"a": 6.629, "c": 12.076}, "sites": [["Ti", "4c", 0, 0, 0], ["Ti", "16l", 0.1637, 0.6637, 0.1417], ["Si", "8h", 0.368, 0.868, 0], ["Sb", "4a", 0, 0, 0.25]]}}, "notes_on_the_results": {"notes": ["The relaxed crystal is itself among the listed phases, one from Alexandria.", "No lower state came from starting with parallel or opposed spins."]}, "run_times": {"relaxation_and_ground_state": ["The learned potential PET-MAD, first guess at the structure, which DFT may not use (16 atoms): 15 s on 4 vCPUs (AMD EPYC).", "r²SCAN single point, 7 runs (16 atoms): from 11 s (147 k-points, light settings) to 25 s (147 k-points, spin-polarised, light settings) on 4 vCPUs (AMD EPYC), summing to 2.3 min.", "r²SCAN single point, 5 runs (16 atoms, 147 k-points, spin-polarised, light settings): 13 to 21 s each on 16 vCPUs (AMD EPYC), summing to 82 s.", "r²SCAN relaxation (16 atoms, 147 k-points, 5 steps): 10 s on 16 vCPUs (AMD EPYC).", "r²SCAN single point with band energies (16 atoms, 200 k-points, bands at 90 k-points): 15 s on 16 vCPUs (AMD EPYC).", "r²SCAN single point with density of states (16 atoms, 75 k-points, 600-point k-mesh for the density of states): 11 s on 16 vCPUs (AMD EPYC).", "r²SCAN+SOC single point with density of states (16 atoms, 75 k-points, 600-point k-mesh for the density of states): 24 s on 16 vCPUs (AMD EPYC).", "Together these used 48 vCPU-minutes."]}}